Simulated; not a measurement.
{"reaction": "LaI3 + NH3 → LaI2(NH2) + HI", "what": "Exchange of I in lanthanum triiodide with NH3, in the gas", "ligands": {"NH2": "amido"}, "about": "Each species is calculated as one uncharged molecule in vacuum, in its lowest form found, whatever its form in a real solid, liquid or vapour. Molecules are chosen to fill series, and some have never been made.", "series": ["Exchange of I in MI3 with NH3, in the gas", "Exchange of X in LaX3 with NH3, in the gas"], "method": {"program": "The DFT code, in Gaussian basis sets, with all electrons and scalar relativity (X2C).", "structures": "Shapes, conformers and spins were searched with the learned potential OrbMol-v2. The lowest few of each spin were then relaxed in PBE0-D3(BJ), which also gave the harmonic vibrations. That used x2c-TZVPPall on C and H, and the energies' basis on other atoms.", "energies": "Single points on those structures, each with a search for lower electronic states, in x2c-TZVPPall (quadruple zeta from K on) with added diffuse functions, and with no counterpoise correction. Open shells are unrestricted, and so is a singlet where that lowers it. Each species has the spin that is lowest in ωB97M-V, which is the main method. ωB97M(2) is a double hybrid.", "CCSD(T)": "On restricted Hartree–Fock orbitals, in x2c-TZVPPall, plus MP2's change on going to x2c-QZVPPall with added diffuse functions. Hf to Hg instead have cc-pwCVTZ-PP and cc-pwCVQZ-PP, with core potentials. The valence is correlated, with any shells just under it, and the rest is frozen. It isn't extrapolated to a complete basis.", "thermal_terms": "An ideal gas at 1 bar, of rigid rotors with PBE0-D3(BJ)'s unscaled harmonic vibrations. The entropy of modes under about 100 cm⁻¹ is damped by Grimme's formula. Only one conformer counts, so entropies and free energies of floppy molecules are rough. All the methods share these terms, and the spin–orbit shift.", "charges_and_bond_orders": "Intrinsic charges and spin populations come from the DFT code's own form of intrinsic atomic orbitals, and bond orders are Wiberg–Mayer indices in similar orbitals.", "spin_orbit_coupling": "Its shift is that of self-consistent two-component PBE0, in a triple-zeta basis with spin–orbit core potentials on heavy atoms. A light degenerate radical has its first-order lowering instead, and a free F, Cl or Br atom has its hydride's shift plus that lowering (an atom's from the DFT code's built-in PBE atom)."}, "check_against_measurements": "This reaction counts as unchecked, as the check had too few cases like it. On 30 measured exchange enthalpies (nearly all the mean, per ligand, of replacing all of a centre's halides, methyls or hydrides with HF or water), ωB97M-V is off by a mean of 5 kJ/mol (11%), and passes the marks that were set beforehand.", "check_of_the_search": "Of 139 random reactions that were searched again, with 2.5 times the effort and other random starts, 0 of 263 species and 2 of 32 saddles came out over 4 kJ/mol lower. The largest fall in a barrier was 41 kJ/mol (13%). The reaction enthalpies moved by a mean of 0.1 kJ/mol (0.04%). That leaves out 1 whose repeat hadn't ended.", "products_less_reactants": {"enthalpy_at_298_K_kJ_per_mol": {"ωB97M-V": 101.6, "PBE0-D3(BJ)": 108.7, "r²SCAN-D4": 107.2, "ωB97M(2)": 110.9, "CCSD(T)": 108.4}, "agreement": "The 5 values agree on its sign. They span 9 kJ/mol, or 9% of ωB97M-V's.", "its_parts_kJ_per_mol": {"ωB97M-V electronic energy": 116.7, "spin–orbit shift": 0.4, "PBE0-D3(BJ) zero-point energy": -15.2, "heating to 298 K": -0.1}, "PBE0-D3(BJ)_entropy_at_298_K_J_per_mol_K": 10, "ωB97M-V_Gibbs_energy_at_1_bar_kJ_per_mol": {"298 K": 99, "500 K": 95, "700 K": 91}, "D3(BJ)_dispersion's_part_of_PBE0's_value_kJ_per_mol": 1.7}, "barrier": {"path": "One step, in the reactant's spin, in which one molecule of the co-reactant binds to the centre, and passes a hydrogen to the leaving ligand's donor atom. No other mechanism was searched, and one may be faster. Any complex of the two reactants isn't calculated here. Where a Lewis acid meets a base such as NH3 or H2O, the barrier from their complex can be higher by 100 kJ/mol or more.", "no_result": "In 48 tries the learned potential OrbMol-v2 found no saddle point that joins these reactants and products. That doesn't show that there is none."}, "species": [{"species": "LaI3", "name": "lanthanum triiodide", "formula": "I3La", "spin": "singlet", "starts_relaxed": {"by the learned potential": 16, "by DFT, until clearly higher": 3}, "in_PBE0-D3(BJ)": {"bonds_to_the_centre": [{"ligand": "I", "count": 3, "distances_Å": {"La–I": 2.948}, "bond_order": 1.1, "relaxed_force_constant_N_per_m": 118, "ligand's_intrinsic_charge_e": -0.32}], "angles_degrees": {"I–La–I": [120]}, "centre's_charge_e": {"intrinsic": 0.96, "Bader": 1.92}, "dipole_moment_D": 0.84, "highest_filled_level_eV": -7.72, "orbital_gap_eV": 4.89, "zero_point_energy_kJ_per_mol": 3.6, "entropy_at_298_K_J_per_mol_K": 403, "strongest_harmonic_infrared_bands_[cm⁻¹,km/mol]": [[198, 129]], "atoms_Å": "La 0.000 0.000 0.000; I 1.531 -1.721 -1.839; I 0.176 2.931 -0.253; I -1.333 -1.186 2.347"}}, {"species": "NH3", "name": "ammonia", "formula": "H3N", "smiles": "N", "spin": "singlet"}, {"species": "LaI2(NH2)", "name": "amidodiiodolanthanum", "formula": "H2I2LaN", "spin": "singlet", "starts_relaxed": {"by the learned potential": 24, "by DFT, until clearly higher": 3}, "in_PBE0-D3(BJ)": {"bonds_to_the_centre": [{"ligand": "I", "count": 2, "distances_Å": {"La–I": 3.001}, "bond_order": 0.98, "relaxed_force_constant_N_per_m": 107, "ligand's_intrinsic_charge_e": -0.4}, {"ligand": "NH2", "count": 1, "distances_Å": {"La–N": 2.189}, "bond_order": 1.21, "relaxed_force_constant_N_per_m": 232, "ligand's_intrinsic_charge_e": -0.28}], "angles_degrees": {"I–La–I": [130], "I–La–N": [115]}, "centre's_charge_e": {"intrinsic": 1.08, "Bader": 2.0}, "dipole_moment_D": 3.5, "highest_filled_level_eV": -7.34, "orbital_gap_eV": 5.1, "zero_point_energy_kJ_per_mol": 64.9, "entropy_at_298_K_J_per_mol_K": 400, "strongest_harmonic_infrared_bands_[cm⁻¹,km/mol]": [[189, 60], [372, 26], [532, 329], [1527, 44], [3513, 33]], "atoms_Å": "La 0.000 0.000 0.000; I 0.287 -2.987 -0.006; I 0.178 1.976 -2.251; N -0.367 0.883 1.969; H -0.481 1.871 2.172; H -0.448 0.386 2.849"}}, {"species": "HI", "name": "hydrogen iodide", "formula": "HI", "smiles": "I", "spin": "singlet"}], "run_times": ["search over shapes, conformers and spins, with the learned potential OrbMol-v2, 4 runs (2 to 6 atoms): 10 to 17 s each on 4 vCPUs (AMD EPYC).", "PBE0-D3(BJ) relaxations and vibrations, in the DFT code, 2 runs (4 to 6 atoms): 559 to 662 s each on 8 vCPUs (AMD EPYC).", "single points in four functionals, with PBE0's charges and bond orders, in the DFT code, 2 runs (4 to 6 atoms): 131 to 133 s each on 8 vCPUs (AMD EPYC).", "PBE0-D3(BJ) relaxations and vibrations, in the DFT code, 2 runs (2 to 4 atoms): 7 to 9 s each on 4 vCPUs (AMD EPYC).", "single points in four functionals, with PBE0's charges and bond orders, in the DFT code, 2 runs (2 to 4 atoms): 8 to 15 s each on 4 vCPUs (AMD EPYC).", "PBE0 single points without and with spin–orbit coupling, in the DFT code, 4 runs (2 to 6 atoms): 3 to 14 s each on 4 vCPUs (AMD EPYC).", "CCSD(T) in a triple-zeta basis, and MP2 in a quadruple-zeta one, in the DFT code, 2 runs (4 to 6 atoms): 72 to 76 s each on 16 vCPUs (AMD EPYC).", "CCSD(T) in a triple-zeta basis, and MP2 in a quadruple-zeta one, in the DFT code, 2 runs (2 to 4 atoms): 3 s each on 4 vCPUs (AMD EPYC).", "search for the saddle point, with the learned potential OrbMol-v2 (8 atoms): 231 s on 4 vCPUs (AMD EPYC)."]}